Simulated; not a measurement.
{"formula": "MgFeTi4O10", "space_group": "Amm2", "property": "electric field gradients and quadrupole couplings", "method": {"name": "r²SCAN+U (U = 2.5 eV on Fe and 1.4 eV on Ti)", "program": "dft", "known_error": "In our tests on 74 crystals, none a known magnet or with a U, 83 quadrupole couplings lay typically 10% from the measured ones, but small ones can be far off, and in four salts with nearly degenerate d orbitals Fe's Mössbauer splittings were mostly 1.6 to 3 times too large."}, "notes": ["The gradients are for atoms at rest. Vzz is the tensor's principal value of largest size. A coupling is the size of eQVzz/h, for the isotope's tabulated quadrupole moment Q (Stone, IAEA, INDC(NDS)-0833, 2021). A site's number counts its element's sites in the structure's order.", "The gradients are those of the magnetic state, whose order, uneven filling of the orbitals or slight distortion can give a site a gradient or an asymmetry that the structure's symmetry forbids. Where it makes a site's atoms differ, the largest is given. An NQR line leaves out the hyperfine field of that order, which would split it.", "The remaining notes are on the crystal's structure and ground state.", "In our tests on oxides, the gap in r²SCAN with a U missed measured ones by 0.5 eV on average, and was about as often too wide as too narrow.", "r²SCAN+U can choose the wrong magnetic order, or give one to a crystal that really has none."], "caution": "Some of these results are doubtful; see the notes after them.", "values": {"sites": {"Mg": {"Vzz_1e21_V_per_m2": -0.157, "asymmetry": 0.09, "isotope": "25Mg", "quadrupole_coupling_size_MHz": 0.755, "highest_NQR_line_MHz": 0.226}, "Fe": {"Vzz_1e21_V_per_m2": 18.6, "asymmetry": 0.2}, "Ti1": {"Vzz_1e21_V_per_m2": 1.84, "asymmetry": 0.2, "Vzz_axis": "at 66° to its shortest bond (to O)", "isotope": "49Ti", "quadrupole_coupling_size_MHz": 11.0, "highest_NQR_line_MHz": 2.35}, "Ti2": {"Vzz_1e21_V_per_m2": -1.11, "asymmetry": 0.72, "Vzz_axis": "along b", "isotope": "49Ti", "quadrupole_coupling_size_MHz": 6.6, "highest_NQR_line_MHz": 1.34}, "O1": {"Vzz_1e21_V_per_m2": -2.5, "asymmetry": 0.82, "isotope": "17O", "quadrupole_coupling_size_MHz": 1.55, "highest_NQR_line_MHz": 0.421}, "O2": {"Vzz_1e21_V_per_m2": -0.127, "asymmetry": 0.24, "isotope": "17O", "quadrupole_coupling_size_MHz": 0.078, "highest_NQR_line_MHz": 0.023}, "O3": {"Vzz_1e21_V_per_m2": 0.41, "asymmetry": 0.75, "isotope": "17O", "quadrupole_coupling_size_MHz": 0.256, "highest_NQR_line_MHz": 0.071}, "O4": {"Vzz_1e21_V_per_m2": 2.57, "asymmetry": 0.77, "isotope": "17O", "quadrupole_coupling_size_MHz": 1.59, "highest_NQR_line_MHz": 0.436}, "O5": {"Vzz_1e21_V_per_m2": 2.02, "asymmetry": 0.3, "isotope": "17O", "quadrupole_coupling_size_MHz": 1.25, "highest_NQR_line_MHz": 0.369}, "O6": {"Vzz_1e21_V_per_m2": 1.82, "asymmetry": 0.1, "isotope": "17O", "quadrupole_coupling_size_MHz": 1.13, "highest_NQR_line_MHz": 0.337}}}, "structure": {"cell": {"a": 10.076, "b": 3.738, "c": 9.78}, "sites": [["Mg", "2a", 0, 0, 0], ["Fe", "2b", 0.5, 0, 0.3873], ["Ti", "4c", 0.1814, 0, 0.3276], ["Ti", "4c", 0.3149, 0, 0.0607], ["O", "2a", 0, 0, 0.4122], ["O", "2b", 0.5, 0, 0.9891], ["O", "4c", 0.1363, 0, 0.1487], ["O", "4c", 0.1868, 0, 0.8817], ["O", "4c", 0.3074, 0, 0.5085], ["O", "4c", 0.3605, 0, 0.241]], "relaxed_in": "r²SCAN+U (U = 2.5 eV on Fe and 1.4 eV on Ti)", "starting_structure": "a calculated one from the Materials Project"}, "ground_state": {"method": "r²SCAN+U", "program": "dft", "energy_above_hull_meV_per_atom": 1, "magnetic_order": "antiferromagnetic"}, "notes_on_the_results": {"notes": ["Where the asymmetry is near 1, Vzz's sign and axis say little.", "The remaining notes are on the crystal's structure and ground state.", "The electrons with a U may settle in several states, and this is the lowest that a search found in this cell."]}, "run_times": {"this_property": ["r²SCAN+U single point with electric field gradients (32 atoms, 120 k-points, spin-polarised): 49 s on 16 vCPUs (AMD EPYC)."]}}